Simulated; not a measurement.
{"what": "The least recoil energy that knocks GeH₂ off a surface, as in sputtering and in the ion step of plasma atomic layer etching", "surface": "Si₀.₅Ge₀.₅(100)-(2×1), with one H on each dimer atom, then modified (added HCl: 4 in the cell, or 3.3 per nm²)", "kick": "It's given to the group GeH₂, led by its Ge, along the outward normal.", "series": "Other records change the material, its ending, the modifier, its coverage, the kicked atoms or the angle.", "method": "Born–Oppenheimer molecular dynamics in plane-wave PAW DFT, with r²SCAN in VASP, a cutoff of 400 eV and no dipole correction. It has a shifted 2×2 mesh, Gaussian smearing of 0.08 eV, whose free energy it follows, and the PAW files Cl, Ge, H and Si.", "search": "The kicked atoms are given one common velocity, and the rest start still, at 0 K. Velocity Verlet moves them on VASP's forces, with no thermostat and a time step that keeps each move under about 0.1 Å. As bonds stretch, the electrons are solved again from spin-polarised starts, and a lower state is taken. A trial near the threshold then goes back to about where that state became the lower. The energy that it still gains is added to the outward motion of the kicked atoms and their ligands. A trial ends once the leading atom has turned back, or has come clear, with whatever it carries, by 2.5 Å more than the covalent radii's sum and at least 4 Å, or by 0.8 Å less once it's over the whole slab and pulled by under 0.2 eV/Å. One that does neither in 1.6 ps or 700 steps, or that nears the slab's next image, counts as not leaving. One that is clear counts as leaving if it has energy to spare. That is its kinetic energy along the normal, less the binding that remains and the numerical drift of the total energy, of which a hot molecule, or one with atoms that weren't kicked, is charged only its rise's share. The binding comes from the slab and the fragment calculated apart, each neutral and as it stands. Kicks are tried until one that takes it off and one that doesn't lie within 6%. That assumes that a stronger kick never does less, which can fail where the atom runs into others or can take them with it. Where that seemed likely, a weaker kick was tried too.", "limits": "This is one site and one direction, and counts only the first flight. What leaves is taken to be neutral, and the electrons stay in their lowest state that was found. Their total spin is free to change, which a real flight may be too quick for, and would then cost more. There are no vibrations, which would spread the threshold, and no spin–orbit coupling, which would lower it for a heavy open-shell atom. It isn't the ion energy at which sputtering begins, since an ion passes on only part of its energy, and that has to be turned outwards.", "check_against_measurements": "Three thresholds in r²SCAN were checked against electron-beam damage. A threshold's largest part is the energy to free an atom, which was checked by 24 elements' cohesive energies, without zero-point or spin–orbit terms. In r²SCAN those are a mean of 0.36 eV (6%) off, and the differences between elements 0.51 eV (25%), of which 94% have the right sign. The three thresholds meet the marks that were set beforehand, and those differences miss theirs, of 20%. Neither check has a surface of this sort, so it's unchecked.", "slab": "Cl₄Ge₂₈H₂₈Si₂₈, over 122 Å². The slab was cut from the bulk crystal, with 7 atomic layers and an H-capped back. The lowest 2 layers and their H are held. Of the surface before its modification: The alloy is one random arrangement, with each layer half Ge and every dimer Si–Ge, whereas Ge gathers at a real face. The modified layer is the lowest, in r²SCAN+rVV10 in our DFT code, of those that learned potentials proposed after 6,231 trial structures. A plasma leaves a layer that is less ordered, and often thicker. Its lattice is r²SCAN+rVV10's, from our DFT code. Its free atoms were relaxed in r²SCAN in VASP, to a largest force of 0.04 eV/Å.", "threshold_in_r²SCAN": {"eV": 5.0, "between_eV": [4.857, 5.147], "found": "as the middle of those two kicks, to within 2.9%", "the_Ge_leaves_just_above_it_as": "GeH₂", "ratio_to_the_frozen_removal_energy": 1.17}, "the_kicked_atoms": {"about": "In r²SCAN, before the kick. Bonds are judged by distance, up to 1.25 times the covalent radii's sum, but none is counted between a compound's cations, and only one for an H on a non-metal. Bader's charges scatter by about 0.1 e between like atoms, and divide a bond between the host's own atoms unreliably.", "kicked_mass_Da": 74.6, "depth_of_the_Ge_under_the_highest_atom_Å": 3.37, "bonds_to_the_rest_Å": {"Ge–Ge": [2.4, 2.41]}, "bonds_within_the_group_Å": {"Ge–H": [1.53, 1.54]}, "Bader_charges_e": {"the_kicked_Ge": 0.57, "the_whole_group": 0.02, "mean_of_the_atoms_that_hold_it": {"Ge": -0.03}}, "the_slab's_gap_on_these_k_points_eV": 1.85}, "frozen_removal_energy": {"about": "The energy to take the kicked atoms far away with every atom frozen, theirs and the slab's, as single points on the r²SCAN structure. The slab and the free atoms are each neutral, and each the lowest that a few starting spins led to. The other methods start from r²SCAN's electronic states, and only rVV10 has long-range dispersion. Nothing relaxes, so it's more than a desorption energy.", "eV": {"r²SCAN": 4.26, "r²SCAN+rVV10": 4.48, "PBEsol": 4.23, "RPBE": 3.33, "HSE06": 4.23}, "the_methods": "agree that it costs energy", "spread_eV": 1.15, "spread_%_of_r²SCAN's": 27.1, "moments_in_r²SCAN_μB": {"free GeH₂": 0, "the slab that is left": 0.0}}, "trials_in_r²SCAN": [{"kick_eV": 4.081, "outcome": "the Ge turned back", "after_fs": 128, "steps_calculated": 63, "highest_rise_of_the_group's_centre_Å": 1.58, "drift_of_the_total_energy_%_of_the_kick": -1.0}, {"kick_eV": 4.583, "outcome": "the Ge turned back", "after_fs": 167, "steps_calculated": 91, "highest_rise_of_the_group's_centre_Å": 1.86, "drift_of_the_total_energy_%_of_the_kick": -1.0}, {"kick_eV": 4.857, "outcome": "the Ge turned back", "after_fs": 487, "steps_calculated": 342, "highest_rise_of_the_group's_centre_Å": 2.64, "gained_by_changes_of_spin_state_eV": 0.03, "drift_of_the_total_energy_%_of_the_kick": -1.8}, {"kick_eV": 5.147, "outcome": "GeH₂ leaves", "after_fs": 421, "steps_calculated": 207, "highest_rise_of_the_group's_centre_Å": 5.15, "kinetic_energy_along_the_normal_eV": 0.38, "binding_that_remains_eV": 0.05, "spare_eV": 0.34, "drift_of_the_total_energy_%_of_the_kick": -0.4}, {"kick_eV": 5.499, "outcome": "GeH₂ leaves", "after_fs": 372, "steps_calculated": 217, "highest_rise_of_the_group's_centre_Å": 5.44, "kinetic_energy_along_the_normal_eV": 0.48, "binding_that_remains_eV": 0.06, "spare_eV": 0.43, "gained_by_changes_of_spin_state_eV": 0.01, "drift_of_the_total_energy_%_of_the_kick": -0.4}, {"kick_eV": 6.267, "outcome": "GeH₂ leaves", "after_fs": 255, "steps_calculated": 174, "highest_rise_of_the_group's_centre_Å": 5.3, "kinetic_energy_along_the_normal_eV": 1.17, "binding_that_remains_eV": 0.01, "spare_eV": 1.16, "drift_of_the_total_energy_%_of_the_kick": 0.1}], "the_slowest_flight_that_left": {"about": "In r²SCAN, after the kick of 5.147 eV. The rise, the kinetic energy and the pull are along the normal, for the centre of mass of the kicked atoms with any ligands that hung on them, less any that have broken away. Their moment is that within the PAW spheres, which hold only part of it.", "columns": ["fs", "rise_Å", "kinetic_energy_eV", "the_cell's_potential_energy_eV", "pull_back_eV_per_Å", "moment_μB"], "rows": [[16.19, 0.57, 4.16, 0.94, 2.91, 0.0], [31.59, 1.03, 2.7, 2.2, 3.27, 0.0], [53.43, 1.51, 1.24, 3.35, 2.64, 0.0], [92.95, 2.02, 0.34, 3.64, 0.9, 0.0], [147.29, 2.51, 0.39, 3.67, -0.17, 0.0], [197.07, 3.0, 0.35, 3.59, 0.1, 0.0], [249.87, 3.5, 0.34, 3.6, 0.04, 0.0], [304.87, 4.02, 0.35, 3.74, -0.05, 0.0], [355.47, 4.5, 0.37, 3.79, -0.03, 0.0], [406.07, 5.0, 0.38, 3.58, 0.0, 0.0]], "hardest_pull_eV_per_Å": 3.28, "at_a_rise_of_Å": 0.91, "as_GeH₂_comes_clear": {"angle_from_the_normal_deg": 14, "kinetic_energy_of_its_sideways_motion_eV": 0.02, "kinetic_energy_of_its_rotation_and_vibration_eV": 0.07, "kinetic_energy_of_the_slab_eV": 1.04, "largest_move_of_an_atom_of_the_slab_Å": 1.16}}, "tests_of_the_method": {"The frozen removal energy in r²SCAN on a Γ-centred 3×3 mesh": {"eV": 4.26, "difference_eV": 0.0, "difference_%": -0.1}, "The frozen removal energy in r²SCAN with harder or semicore PAW files at 600 eV": {"eV": 4.26, "difference_eV": 0.0, "difference_%": 0.0}}, "structure": {"about": "In Å, with atoms counted from 0.", "cell": [[11.067, 0.0, 0.0], [0.0, 11.067, 0.0], [0.0, 0.0, 26.7]], "symbols": ["Si", "Si", "Ge", "Si", "Ge", "Si", "Ge", "Ge", "Ge", "Si", "Ge", "Si", "Si", "Si", "Ge", "Ge", "H", "H", "H", "H", "H", "H", "H", "H", "H", "H", "H", "H", "H", "H", "H", "H", "Si", "Ge", "Ge", "Si", "Ge", "Si", "Si", "Ge", "Si", "Ge", "Si", "Ge", "Si", "Ge", "Ge", "Si", "Ge", "Si", "Si", "Ge", "Si", "Ge", "Ge", "Si", "Ge", "Si", "Ge", "Ge", "Ge", "Si", "Si", "Ge", "Ge", "Ge", "H", "H", "H", "H", "Cl", "Cl", "H", "H", "Cl", "Si", "Si", "Si", "Ge", "Si", "Si", "H", "H", "H", "H", "H", "H", "Cl"], "positions": [[8.3, 5.533, 2.959], [0.0, 8.3, 2.959], [8.3, 0.0, 2.959], [0.0, 2.767, 2.959], [2.767, 5.533, 2.959], [5.533, 8.3, 2.959], [2.767, 0.0, 2.959], [5.533, 2.767, 2.959], [9.683, 4.15, 4.343], [1.383, 6.917, 4.343], [9.683, 9.683, 4.343], [1.383, 1.383, 4.343], [4.15, 4.15, 4.343], [6.917, 6.917, 4.343], [4.15, 9.683, 4.343], [6.917, 1.383, 4.343], [7.483, 4.721, 2.046], [9.133, 6.326, 2.044], [0.831, 9.102, 2.049], [10.237, 7.505, 2.044], [7.467, 10.225, 2.018], [9.121, 0.841, 2.006], [10.257, 1.954, 2.036], [0.807, 3.582, 2.037], [3.584, 6.371, 2.0], [1.93, 4.685, 2.029], [6.342, 9.119, 2.042], [4.724, 7.488, 2.036], [1.928, 10.234, 2.017], [3.598, 0.842, 2.015], [6.372, 3.599, 2.017], [4.704, 1.916, 2.021], [0.039, 5.514, 5.704], [2.724, 8.301, 5.743], [11.088, 0.024, 5.752], [2.747, 2.798, 5.676], [5.559, 5.508, 5.72], [8.253, 8.288, 5.686], [5.541, 11.066, 5.718], [8.316, 2.767, 5.794], [1.373, 4.119, 7.088], [4.155, 6.909, 7.132], [1.382, 9.7, 7.132], [4.148, 1.41, 7.054], [6.941, 4.175, 7.149], [9.628, 6.868, 7.023], [6.899, 9.671, 7.131], [9.732, 1.403, 7.151], [2.724, 5.514, 8.526], [5.492, 8.291, 8.535], [2.782, 11.082, 8.421], [5.554, 2.803, 8.514], [8.266, 5.556, 8.503], [10.983, 8.292, 8.422], [8.375, 11.074, 8.527], [0.049, 2.742, 8.495], [4.158, 4.175, 9.97], [4.04, 9.664, 9.806], [7.004, 1.448, 9.917], [9.718, 4.184, 9.84], [1.315, 6.982, 9.898], [1.405, 1.3, 9.838], [2.503, 2.919, 13.484], [8.516, 2.698, 11.303], [2.229, 8.855, 11.132], [3.025, 2.41, 11.217], [4.881, 10.447, 10.738], [4.131, 1.345, 11.417], [6.175, 0.584, 10.874], [12.298, 4.352, 11.52], [3.642, 1.703, 14.672], [2.983, 4.853, 13.951], [9.526, 1.694, 11.89], [2.629, 8.498, 12.576], [0.55, 2.61, 13.993], [6.893, 6.93, 9.85], [9.735, 9.666, 9.902], [5.45, 5.726, 11.249], [8.109, 8.494, 11.198], [11.263, 5.364, 11.187], [0.482, 10.581, 11.082], [8.67, 7.857, 12.47], [7.076, 9.551, 11.639], [4.512, 6.723, 11.833], [6.165, 5.053, 12.362], [7.833, 3.433, 12.464], [0.152, 10.955, 12.483], [10.525, 5.986, 13.005]], "held_atoms": [0, 1, 2, 3, 4, 5, 6, 7, 8, 9, 10, 11, 12, 13, 14, 15, 16, 17, 18, 19, 20, 21, 22, 23, 24, 25, 26, 27, 28, 29, 30, 31], "kicked_atoms": [63, 72, 85], "direction_of_the_kick": [0, 0, 1], "moves_of_over_0.2_Å_by_the_end_of_the_trial_at_5.147_eV": {"Ge 58": [0.36, 0.41, -0.04], "Ge 59": [-0.32, -0.45, -0.21], "Ge 60": [-0.17, -0.11, 0.02], "Si 62": [0.35, -0.15, 0.08], "Ge 63": [-1.09, 0.02, 5.17], "H 68": [0.56, 0.85, 0.34], "H 69": [-0.24, -0.3, -0.05], "Cl 70": [0.6, -0.12, -0.18], "Cl 71": [0.3, -0.16, 0.05], "H 72": [-2.35, 2.15, 5.68], "H 73": [-0.13, 0.16, -0.06], "Cl 74": [0.47, -0.33, 0.36], "Si 77": [0.35, -0.28, -0.07], "Ge 78": [0.15, 0.0, -0.14], "Si 79": [-0.34, -0.42, -0.11], "H 81": [0.29, -0.02, -0.21], "H 83": [0.6, -0.43, 0.36], "H 84": [0.56, -0.53, -0.46], "H 85": [0.33, 0.39, 3.11], "Cl 87": [-0.71, -0.9, -0.15]}}, "run_times": ["r²SCAN relaxation in VASP (88 atoms): 449 s on 32 vCPUs (Intel Xeon).", "single point in VASP (r²SCAN), 9 runs (85 to 88 atoms): 150 to 2,582 s each on 32 vCPUs (AMD EPYC, Intel Xeon).", "single points of a free atom or molecule in VASP, in several spin states (r²SCAN), 5 runs (3 atoms): 48 to 97 s each on 16 vCPUs (AMD EPYC, Intel Xeon).", "a leg of a r²SCAN trajectory in VASP, 12 runs (88 atoms): 1,037 to 4,604 s each on 32 vCPUs (AMD EPYC, Intel Xeon).", "single points in VASP (r²SCAN, r²SCAN+rVV10, PBEsol, RPBE), 2 runs (85 to 88 atoms): 479 to 621 s each on 32 vCPUs (Intel Xeon).", "single points of a free atom or molecule in VASP, in several spin states (r²SCAN, r²SCAN+rVV10, PBEsol, RPBE) (3 atoms): 93 s on 16 vCPUs (AMD EPYC).", "r²SCAN single point in VASP, with Bader's charges by critic2 (88 atoms): 169 s on 32 vCPUs (AMD EPYC).", "single points in VASP (r²SCAN, HSE06), 2 runs (85 to 88 atoms): 1,438 to 3,316 s each on 32 vCPUs (AMD EPYC).", "single points of a free atom or molecule in VASP, in several spin states (r²SCAN, HSE06) (3 atoms): 113 s on 16 vCPUs (AMD EPYC)."]}